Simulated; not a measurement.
{"formula": "BiScS3", "space_group": "P2_1/m", "property": "infrared spectrum", "method": {"name": "r²SCAN+rVV10, from the harmonic vibrations at Γ and the Born charges, with the response to a field in r²SCAN", "program": "dft", "known_error": "In our tests of r²SCAN on 200 measured infrared and Raman lines of 41 crystals, half of the frequencies were within 1.6% and nine in ten within 7%, soft ones worst, but no intensity was compared with a measurement."}, "notes": ["By symmetry, the optical modes are 10Ag + 5Bg, seen in Raman spectra alone; and 4Au + 8Bu, seen in infrared spectra alone.", "Only a few kinds of bond are examined in naming a mode's motion, so it may also stretch others.", "The lines are at their harmonic, transverse frequencies. Stability away from Γ wasn't calculated. Intensities are areas, averaged over directions and for a mole of the formula as it's written. A relative one has the largest as 100, and is null where symmetry forbids the line. Brackets give the direction of the field that is absorbed. Only the main shares of the kinetic energy are given.", "The values leave out spin–orbit coupling.", "The remaining notes are on the crystal's structure and ground state.", "Without spin–orbit coupling, the gap in r²SCAN+rVV10 of a compound of Pb, Bi or Po can be far wider than the real one, as it is in PbTe and Bi₂Te₃.", "With spin–orbit coupling a gap in r²SCAN+rVV10 is usually too narrow, so it needn't be nearer the real one than the gap without."], "caution": "Some of these results are doubtful; see the notes after them.", "values": {"infrared_active_lines": 12, "strongest_line_cm-1": 188, "its_intensity_km_per_mol": 913, "total_intensity_km_per_mol": 3781, "highest_polar_longitudinal_frequency_cm-1": 380, "lines": [{"frequency_cm-1": 41, "symmetry": "Ag", "relative_intensity": null, "raman_active": true, "kinetic_energy": "Bi 90%"}, {"frequency_cm-1": 52, "symmetry": "Bg", "relative_intensity": null, "raman_active": true, "kinetic_energy": "Bi 93%"}, {"frequency_cm-1": 56, "symmetry": "Au (∥ b)", "relative_intensity": 4, "raman_active": false, "kinetic_energy": "S 35%, Sc 34%, Bi 31%"}, {"frequency_cm-1": 75, "symmetry": "Bu (⊥ b)", "relative_intensity": 3, "raman_active": false, "kinetic_energy": "S 44%, Sc 31%, Bi 25%"}, {"frequency_cm-1": 86, "symmetry": "Bu (⊥ b)", "relative_intensity": 57, "raman_active": false, "kinetic_energy": "S 49%, Bi 37%", "motion": "stretches Bi–S"}, {"frequency_cm-1": 102, "symmetry": "Ag", "relative_intensity": null, "raman_active": true, "kinetic_energy": "Bi 78%, S 18%"}, {"frequency_cm-1": 132, "symmetry": "Ag", "relative_intensity": null, "raman_active": true, "kinetic_energy": "Sc 49%, S 38%"}, {"frequency_cm-1": 136, "symmetry": "Bg", "relative_intensity": null, "raman_active": true, "kinetic_energy": "Sc 66%, S 33%"}, {"frequency_cm-1": 168, "symmetry": "Ag", "relative_intensity": null, "raman_active": true, "kinetic_energy": "S 81%", "motion": "stretches Bi–S"}, {"frequency_cm-1": 181, "symmetry": "Bu (⊥ b)", "relative_intensity": 47, "raman_active": false, "kinetic_energy": "S 77%, Sc 21%"}, {"frequency_cm-1": 188, "symmetry": "Au (∥ b)", "relative_intensity": 100, "raman_active": false, "kinetic_energy": "S 80%", "motion": "stretches Bi–S and Sc–S"}, {"frequency_cm-1": 188, "symmetry": "Ag", "relative_intensity": null, "raman_active": true, "kinetic_energy": "S 86%"}, {"frequency_cm-1": 190, "symmetry": "Bu (⊥ b)", "relative_intensity": 7, "raman_active": false, "kinetic_energy": "S 82%, Sc 16%", "motion": "stretches Sc–S and Bi–S"}, {"frequency_cm-1": 194, "symmetry": "Bg", "relative_intensity": null, "raman_active": true, "kinetic_energy": "S 92%", "motion": "stretches Bi–S"}, {"frequency_cm-1": 225, "symmetry": "Au (∥ b)", "relative_intensity": 1, "raman_active": false, "kinetic_energy": "S 93%", "motion": "stretches Bi–S"}, {"frequency_cm-1": 231, "symmetry": "Bg", "relative_intensity": null, "raman_active": true, "kinetic_energy": "S 97%", "motion": "stretches Bi–S"}, {"frequency_cm-1": 232, "symmetry": "Ag", "relative_intensity": null, "raman_active": true, "kinetic_energy": "S 77%, Sc 22%", "motion": "stretches Bi–S and Sc–S"}, {"frequency_cm-1": 247, "symmetry": "Au (∥ b)", "relative_intensity": 53, "raman_active": false, "kinetic_energy": "S 65%, Sc 35%", "motion": "stretches Sc–S"}, {"frequency_cm-1": 251, "symmetry": "Bg", "relative_intensity": null, "raman_active": true, "kinetic_energy": "S 70%, Sc 30%", "motion": "stretches Sc–S"}, {"frequency_cm-1": 252, "symmetry": "Ag", "relative_intensity": null, "raman_active": true, "kinetic_energy": "S 74%, Sc 25%", "motion": "stretches Sc–S"}, {"frequency_cm-1": 266, "symmetry": "Bu (⊥ b)", "relative_intensity": 85, "raman_active": false, "kinetic_energy": "S 69%, Sc 30%", "motion": "stretches Sc–S"}, {"frequency_cm-1": 277, "symmetry": "Ag", "relative_intensity": null, "raman_active": true, "kinetic_energy": "S 83%", "motion": "stretches Bi–S"}, {"frequency_cm-1": 278, "symmetry": "Bu (⊥ b)", "relative_intensity": 25, "raman_active": false, "kinetic_energy": "S 81%", "motion": "stretches Bi–S"}, {"frequency_cm-1": 295, "symmetry": "Bu (⊥ b)", "relative_intensity": 1, "raman_active": false, "kinetic_energy": "S 88%", "motion": "stretches Sc–S"}, {"frequency_cm-1": 318, "symmetry": "Ag", "relative_intensity": null, "raman_active": true, "kinetic_energy": "Sc 56%, S 42%", "motion": "stretches Sc–S"}, {"frequency_cm-1": 324, "symmetry": "Ag", "relative_intensity": null, "raman_active": true, "kinetic_energy": "S 92%", "motion": "stretches Bi–S and Sc–S"}, {"frequency_cm-1": 349, "symmetry": "Bu (⊥ b)", "relative_intensity": 31, "raman_active": false, "kinetic_energy": "S 55%, Sc 43%", "motion": "stretches Sc–S"}]}, "structure": {"cell": {"a": 6.365, "b": 3.831, "c": 10.6, "beta": 103.85}, "sites": [["Bi", "2e", 0.1316, 0.25, 0.1599], ["Sc", "2e", 0.2622, 0.25, 0.5174], ["S", "2e", 0.5184, 0.25, 0.3557], ["S", "2e", 0.7262, 0.25, 0.9698], ["S", "2e", 0.9536, 0.25, 0.6301]], "relaxed_in": "r²SCAN+rVV10", "starting_structure": "a calculated one from the Alexandria database"}, "ground_state": {"method": "r²SCAN+rVV10", "program": "dft", "energy_above_hull_meV_per_atom": 50, "magnetic_order": "none"}, "notes_on_the_results": {"notes": ["The second strongest line, at 266 cm⁻¹, is 85% as strong as the strongest, so a small error could make them change places.", "The Born charges, as means over directions and each element's atoms, are 4.47 for Bi, 3.93 for Sc and −2.80 for S. A line's dipole needn't follow from the mean Born charges, since their principal values run from 1.93 to 6.58 for Bi, from 2.91 to 4.45 for Sc and from −4.15 to −0.80 for S."]}, "run_times": {"this_property": ["r²SCAN+rVV10 finite-difference Γ-point phonons with their ground state (10 atoms, 60 k-points): 48 s on 16 vCPUs (AMD EPYC).", "r²SCAN DFPT permittivity and Born charges with their ground state (10 atoms, 60 k-points, further k-points of its own for the field's response): 23 s on 16 vCPUs (AMD EPYC).", "Together these used 19 vCPU-minutes."]}}